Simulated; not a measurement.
{"formula": "Hf4CoP", "space_group": "P4/mcc", "property": "shifts of the vibrations at Γ with pressure", "method": {"name": "harmonic modes at Γ, from force constants by perturbation theory in r²SCAN, in cells with 2% less and more volume, with the shape and atoms relaxed", "program": "The DFT code, with our own scripts for the modes and their slopes", "known_error": "In our only test on a metal, Sb, the slope was nearly twice the measured one, while in 14 insulators without moments, half of 62 measured slopes, all under 10 cm⁻¹ per GPa, were met within 0.4."}, "notes": ["A Grüneisen parameter is −d ln ν/d ln V, and a slope is that times the frequency over the bulk modulus, both at zero pressure and 0 K.", "In our tests, two codes' Grüneisen parameters differed by up to 0.15 for lines above 170 cm⁻¹, and mostly by up to 0.4 for those from 90 to 150, and none under 90 was compared. For a line near 90 cm⁻¹ that pressure softens fast, they were −5.9 and −4.4.", "In our tests on 20 non-magnetic metals in r²SCAN, 1.5 times the k-points along each axis changed the highest line's Grüneisen parameter by 3% or less in 18, and by 10 and 14% in the other two.", "The k-points can move a metal's low modes far: in our tests a denser mesh raised one by half in one metal, and made a large imaginary one real in another.", "The values leave out spin–orbit coupling.", "The remaining notes are on the crystal's structure and ground state.", "r²SCAN puts the magnetic metals Cr, Fe and Co too low in energy beside many of their compounds, so one that has been made can seem unstable, most of all where that element is among its competing phases."], "caution": "Some of these results are doubtful; see the notes after them.", "structure": {"cell": {"a": 6.318, "c": 5.356}, "sites": [["Hf", "8m", 0.1577, 0.3296, 0], ["Co", "2a", 0, 0, 0.25], ["P", "2c", 0.5, 0.5, 0.25]], "relaxed_in": "r²SCAN", "starting_structure": "a calculated one from the Materials Project"}, "values": {"highest_mode_slope_cm-1_per_GPa": 4.2, "highest_mode_gruneisen_parameter": 1.95, "least_gruneisen_parameter_of_modes_from_50_cm-1": 0.4, "modes": [{"frequency_cm-1": 77, "symmetry": "Eg", "allowed_in": "Raman", "gruneisen_parameter": 1.8, "slope_cm-1_per_GPa": 0.9, "kinetic_energy_and_motion": "Hf 99%"}, {"frequency_cm-1": 94, "symmetry": "B2g", "allowed_in": "Raman", "gruneisen_parameter": 2.2, "slope_cm-1_per_GPa": 1.5, "kinetic_energy_and_motion": "Hf 100%"}, {"frequency_cm-1": 96, "symmetry": "Eu", "allowed_in": "infrared", "gruneisen_parameter": 1.6, "slope_cm-1_per_GPa": 1.1, "kinetic_energy_and_motion": "Hf 77%, Co 22%"}, {"frequency_cm-1": 102, "symmetry": "A2g", "allowed_in": "neither Raman nor infrared", "gruneisen_parameter": 0.4, "slope_cm-1_per_GPa": 0.3, "kinetic_energy_and_motion": "Hf 93%"}, {"frequency_cm-1": 106, "symmetry": "Eu", "allowed_in": "infrared", "gruneisen_parameter": 1.5, "slope_cm-1_per_GPa": 1.1, "kinetic_energy_and_motion": "Hf 100%"}, {"frequency_cm-1": 109, "symmetry": "B1u", "allowed_in": "neither Raman nor infrared", "gruneisen_parameter": 2.5, "slope_cm-1_per_GPa": 1.9, "kinetic_energy_and_motion": "Hf 100%"}, {"frequency_cm-1": 110, "symmetry": "B1g", "allowed_in": "Raman", "gruneisen_parameter": 2.2, "slope_cm-1_per_GPa": 1.7, "kinetic_energy_and_motion": "Hf 100%"}, {"frequency_cm-1": 116, "symmetry": "Eu", "allowed_in": "infrared", "gruneisen_parameter": 1.3, "slope_cm-1_per_GPa": 1.1, "kinetic_energy_and_motion": "Hf 98%"}, {"frequency_cm-1": 118, "symmetry": "A2g", "allowed_in": "neither Raman nor infrared", "gruneisen_parameter": 0.7, "slope_cm-1_per_GPa": 0.6, "kinetic_energy_and_motion": "Hf 98%"}, {"frequency_cm-1": 123, "symmetry": "Eg", "allowed_in": "Raman", "gruneisen_parameter": 1.2, "slope_cm-1_per_GPa": 1.0, "kinetic_energy_and_motion": "Hf 95%"}, {"frequency_cm-1": 123, "symmetry": "A2u", "allowed_in": "infrared", "gruneisen_parameter": 0.9, "slope_cm-1_per_GPa": 0.8, "kinetic_energy_and_motion": "Co 92%"}, {"frequency_cm-1": 129, "symmetry": "B2u", "allowed_in": "neither Raman nor infrared", "gruneisen_parameter": 1.0, "slope_cm-1_per_GPa": 0.9, "kinetic_energy_and_motion": "Hf 100%"}, {"frequency_cm-1": 137, "symmetry": "A1u", "allowed_in": "neither Raman nor infrared", "gruneisen_parameter": 2.1, "slope_cm-1_per_GPa": 2.0, "kinetic_energy_and_motion": "Hf 100%"}, {"frequency_cm-1": 139, "symmetry": "B1g", "allowed_in": "Raman", "gruneisen_parameter": 2.0, "slope_cm-1_per_GPa": 1.9, "kinetic_energy_and_motion": "Hf 100%"}, {"frequency_cm-1": 140, "symmetry": "A1g", "allowed_in": "Raman", "gruneisen_parameter": 1.6, "slope_cm-1_per_GPa": 1.6, "kinetic_energy_and_motion": "Hf 100%"}, {"frequency_cm-1": 145, "symmetry": "A1g", "allowed_in": "Raman", "gruneisen_parameter": 1.8, "slope_cm-1_per_GPa": 1.8, "kinetic_energy_and_motion": "Hf 100%"}, {"frequency_cm-1": 146, "symmetry": "B2g", "allowed_in": "Raman", "gruneisen_parameter": 1.6, "slope_cm-1_per_GPa": 1.6, "kinetic_energy_and_motion": "Hf 100%"}, {"frequency_cm-1": 178, "symmetry": "Eu", "allowed_in": "infrared", "gruneisen_parameter": 1.85, "slope_cm-1_per_GPa": 2.3, "kinetic_energy_and_motion": "Co 70%, Hf 30%"}, {"frequency_cm-1": 196, "symmetry": "Eg", "allowed_in": "Raman", "gruneisen_parameter": 1.48, "slope_cm-1_per_GPa": 2.0, "kinetic_energy_and_motion": "Co 97%"}, {"frequency_cm-1": 222, "symmetry": "A2g", "allowed_in": "neither Raman nor infrared", "gruneisen_parameter": 1.29, "slope_cm-1_per_GPa": 2.0, "kinetic_energy_and_motion": "Co 99%"}, {"frequency_cm-1": 225, "symmetry": "A2u", "allowed_in": "infrared", "gruneisen_parameter": 2.02, "slope_cm-1_per_GPa": 3.2, "kinetic_energy_and_motion": "P 96%; stretches Hf–P"}, {"frequency_cm-1": 275, "symmetry": "A2g", "allowed_in": "neither Raman nor infrared", "gruneisen_parameter": 1.73, "slope_cm-1_per_GPa": 3.3, "kinetic_energy_and_motion": "P 92%; stretches Hf–P"}, {"frequency_cm-1": 283, "symmetry": "Eu", "allowed_in": "infrared", "gruneisen_parameter": 2.15, "slope_cm-1_per_GPa": 4.2, "kinetic_energy_and_motion": "P 94%; stretches Hf–P"}, {"frequency_cm-1": 306, "symmetry": "Eg", "allowed_in": "Raman", "gruneisen_parameter": 1.95, "slope_cm-1_per_GPa": 4.2, "kinetic_energy_and_motion": "P 97%; stretches Hf–P"}], "bulk_modulus_GPa": 144, "percent_change_of_axes_for_1_percent_of_volume": {"a": 0.29, "c": 0.41}}, "ground_state": {"method": "r²SCAN", "program": "dft", "energy_above_hull_meV_per_atom": 101, "magnetic_order": "none"}, "notes_on_the_results": {"notes": ["If it's really a metal, free electrons largely hide the infrared lines.", "A separate calculation of its harmonic spectrum, by frozen waves, found no imaginary mode at its own wavevectors."]}, "run_times": {"this_property": ["r²SCAN relaxation in a fixed cell, 7 runs (12 atoms, 384 k-points): from 10 s (2 steps) to 62 s (4 steps) on 16 vCPUs, summing to 3.8 min.", "r²SCAN DFPT Γ-point phonons with their ground state, 3 runs (12 atoms, 384 k-points): 34 to 52 min each on 16 vCPUs (Intel Xeon), summing to 2.2 h.", "Together these used 37 vCPU-hours."]}}